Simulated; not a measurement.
{"formula": "ZrO2", "space_group": "P4_2/nmc", "property": "point defect", "of": {"defect": "Sc on Zr's site"}, "method": {"name": "r²SCAN supercell at one k-point, searched from several starting structures in PBEsol, corrected for its size, and set against HSE06's band edges, with the energies of the states that are stable or nearly so from a larger supercell of 144 atoms", "program": "VASP 6.6.1, with our DFT code for the band edges and the permittivity, and pydefect 0.10.1 for the correction", "known_error": "Twenty-four acceptors' levels were 0.26 eV from measured ones on average, and mostly too deep; formation energies were 0.5 eV off for Schottky and Frenkel pairs, nearly all in halides, and a like calculation of neutral oxygen vacancies was 0.8 eV off; those tests had no larger supercell, with which 21 acceptors' error fell from 0.22 to 0.16 eV."}, "notes": ["Charges from +1 to −1 were calculated, in a supercell of 60 atoms whose images lie 9.6 Å apart. There, at one mean-value k-point, away from Γ, VASP relaxed eleven defect structures with PBEsol, and then, with r²SCAN, the best at each charge that the defect held. A relaxation stops, often at its first step in the second functional, once it is predicted to gain under 4 meV more in the first or 8 meV in the second, and that gain is counted. One that runs out of steps may have up to 50 meV left. The size correction (after Kumagai and Oba) uses a static permittivity of 18 to 75 by axis.", "Where Sc has a partly filled d or f shell, its levels are less sure, since r²SCAN misplaces such a shell.", "This Sc has no valence electron left to give once the defect's charge is −1, so at +1 the further holes are on the host's atoms, some of which may have formed a new bond. Only the nearest neighbours are listed, so longer bonds may be left out. HSE06 often makes so wide a gap too narrow, by a few tenths of an eV or, in the widest, by over 2 eV, so levels may lie further from one edge or both than is given, and one just inside the true gap may be missed. The edges' error also passes into the formation energies of charged states, and of those with a shallow or localised carrier.", "The remaining notes are on the crystal's structure and ground state.", "The gap in r²SCAN is typically 20 to 30% too narrow, by our tests."], "values": {"host_band_gap_eV": 5.71, "stable_charges": [1, -1], "transition_levels": [{"charges": "+1/-1", "above_valence_band_eV": 1.39, "below_conduction_band_eV": 4.32}], "formation_energy_with_fermi_level_at_valence_band_top_eV": {"+1": 0.11, "0": 2.0, "-1": 2.88}, "formation_energy_with_fermi_level_in_mid_gap_eV": 0.03, "growth_for_these_energies": {"favours_the_defect": "most", "chemical_potentials_from_elements_at_0_K_eV": {"Sc": -7.99, "Zr": -8.95}, "in_equilibrium_with": ["O₂ gas at 1000 K and 1 bar", "solid Sc₂O₃ from the Materials Project"]}}, "structure": {"origin_choice": 2, "cell": {"a": 3.601, "c": 5.228}, "sites": [["Zr", "2a", 0.75, 0.25, 0.75], ["O", "4d", 0.25, 0.25, 0.0532]], "relaxed_in": "r²SCAN", "starting_structure": "a calculated one from the Materials Project"}, "ground_state": {"method": "r²SCAN", "program": "our DFT code", "energy_above_hull_meV_per_atom": 27, "magnetic_order": "none"}, "notes_on_the_results": {"notes": ["Aligned by the mean electrostatic potential, HSE06's valence-band top lies 0.73 eV below r²SCAN's, and its conduction-band bottom 0.39 eV above r²SCAN's, whose gap is 4.59 eV with the supercell's settings. Unless it is said below, a deep level stays put while those edges move, so its depth changes by that edge's shift.", "With r²SCAN, VASP also relaxed the states that are stable or nearly so in a larger supercell, of 144 atoms whose images lie 12.7 Å apart, and corrected them likewise. That changed their energies by −0.08 eV at +1, −0.13 eV at 0 and +0.03 eV at −1. The results include those changes, while the structures and any other state's energy are the first cell's. Counting from the valence-band top, the first cell alone gave (+1/−1) at 1.33 eV.", "The level (+1/−1) takes more than one electron at once (negative U), and there the charge 0 lies 0.51 eV higher.", "At a charge of −1, it has 8 O at 2.09 to 2.45 Å, where Zr had 8 O at 2.07 to 2.40 Å. At a charge of +1, it has 7 O at 2.01 to 2.36 Å, where Zr had 8 O at 2.07 to 2.40 Å, and lies 0.3 Å off the site, and one O atom has moved 1.2 Å off its site.", "O₂ is taken as no richer than at 1000 K and 1 bar, and all else is at 0 K. With the Fermi level less than 2.83 eV below the conduction-band bottom its energy is below zero, so it would form until it had pushed the Fermi level back.", "The remaining notes are on the crystal's structure and ground state.", "The crystal lies 27 meV per atom above another structure of this formula, a measured one (COD 2300296) in space group P2_1/c."]}, "run_times": {"this_property": ["Our DFT code, r²SCAN single point (6 atoms, 150 k-points): 6 s on 4 vCPUs (Intel Xeon).", "Our DFT code, HSE06 single point with band energies (6 atoms, 72 k-points, bands at 4 k-points): 11 s on 16 vCPUs (AMD EPYC).", "Our DFT code, r²SCAN single point with band energies (6 atoms, 256 k-points, bands at 4 k-points): 9 s on 4 vCPUs (Intel Xeon).", "Our DFT code, r²SCAN DFPT Γ-point phonons, permittivity and Born charges with their ground state (6 atoms, 150 k-points, further k-points of its own for the field's response): 19 s on 4 vCPUs (AMD EPYC).", "pydefect, finite-size charge corrections, 20 runs: 2 to 4 s each on 4 vCPUs, summing to 49 s.", "Its runs, timed or not, include those on the perfect crystal, and any on an element, but not those behind its hull of competing phases."]}}